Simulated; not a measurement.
{"formula": "Ag2BeGeS4", "space_group": "I-4", "property": "point defect", "of": {"defect": "F on S's site"}, "method": {"name": "r²SCAN supercell at one k-point, searched from several starting structures in PBEsol, corrected for its size, and set against HSE06's band edges", "program": "VASP 6.6.1, with our DFT code for the band edges and the permittivity, and pydefect 0.10.1 for the correction", "known_error": "Twenty donors' levels were 0.15 eV from measured ones on average, but the seven deeper than 0.1 eV were 0.4 off and the worst 1.4; formation energies were 0.5 eV off for Schottky and Frenkel pairs, nearly all in halides, and a like calculation of neutral oxygen vacancies was 0.8 eV off."}, "notes": ["Charges from +1 to −1 were calculated, in a supercell of 48 atoms whose images lie 10.2 Å apart. There, at one mean-value k-point, away from Γ, VASP relaxed nine defect structures with PBEsol, and then, with r²SCAN, the best at each charge that the defect held. A relaxation stops, often at its first step in the second functional, once it is predicted to gain under 4 meV more in the first or 8 meV in the second, and that gain is counted. One that runs out of steps may have up to 50 meV left. The size correction (after Kumagai and Oba) uses a static permittivity of 8.9 to 9.1 by axis.", "F₂ is taken as no richer than at 1000 K and 1 bar, and all else is at 0 K.", "The remaining notes are on the crystal's structure and ground state.", "r²SCAN puts Cu's and Ag's filled d levels too high, so such a compound's gap is typically 0.6 to 1.1 eV too narrow, and can close."], "caution": "Some of these results are doubtful; see the notes after them.", "structure": {"cell": {"a": 5.67, "c": 9.837}, "sites": [["Ag", "2a", 0, 0, 0], ["Ag", "2c", 0, 0.5, 0.25], ["Be", "2b", 0, 0, 0.5], ["Ge", "2d", 0, 0.5, 0.75], ["S", "8g", 0.194, 0.2426, 0.6193]], "relaxed_in": "r²SCAN", "starting_structure": "a calculated one, made by putting other elements into a structure from the Materials Project or the Crystallography Open Database and relaxing it with the learned potential PET-OMat"}, "values": {"host_band_gap_eV": 2.66, "stable_charges": [1, 0, -1], "transition_levels": [{"charges": "+1/0", "above_valence_band_eV": 1.06, "below_conduction_band_eV": 1.6}, {"charges": "0/-1", "above_valence_band_eV": 1.19, "below_conduction_band_eV": 1.47}], "formation_energy_with_fermi_level_at_valence_band_top_eV": {"+1": 0.86, "0": 1.92, "-1": 3.11}, "formation_energy_with_fermi_level_in_mid_gap_eV": 1.78, "growth_for_these_energies": {"favours_the_defect": "most", "chemical_potentials_from_elements_at_0_K_eV": {"F": -4.32, "S": -0.6}, "in_equilibrium_with": ["elemental Ag", "solid BeF₂ from the Materials Project", "solid GeS₂ from the Materials Project"]}, "unpaired_electrons": {"+1": 0, "0": 1, "-1": 0}, "capture_of_a_carrier": {"charge_before": 0, "captures": "electron", "zero_phonon_line_eV": 1.47, "relaxation_energy_eV": 0.79, "mean_phonon_energy_meV": 32, "huang_rhys_factor": null, "classical_barrier_to_nonradiative_capture_eV": 0.15, "emission_peak_if_radiative_eV": 0.68, "emission_width_at_300_K_eV": 0.5}}, "ground_state": {"method": "r²SCAN", "program": "our DFT code", "energy_above_hull_meV_per_atom": 0, "magnetic_order": "none"}, "notes_on_the_results": {"notes": ["Aligned by the mean electrostatic potential, HSE06's valence-band top lies 0.50 eV below r²SCAN's, and its conduction-band bottom 0.19 eV above r²SCAN's, whose gap is 1.97 eV with the supercell's settings. Unless it is said below, a deep level stays put while those edges move, so its depth changes by that edge's shift.", "At a charge of +1, it has 1 Be at 1.60 Å and 1 Ge at 2.06 Å, where S had 1 Be at 2.12 Å, 1 Ge at 2.23 Å and 2 Ag at 2.56 Å (of which 2 Ag are now 3.46 Å away), and lies 0.6 Å off the site. At a charge of 0, with one unpaired electron and 51% of the atoms' spin on one Ge and one S, it has 1 Be at 1.47 Å and 1 Ag at 2.74 Å, where S had 1 Be at 2.12 Å, 1 Ge at 2.23 Å and 2 Ag at 2.56 Å (of which 1 Ag is now 2.88 Å away and 1 Ge is now 2.74 Å away), and lies 0.7 Å off the site. At a charge of −1, it has 1 Be at 1.47 Å and 2 Ag at 2.54 to 2.62 Å, where S had 1 Be at 2.12 Å, 1 Ge at 2.23 Å and 2 Ag at 2.56 Å (of which 1 Ge is now 2.83 Å away), and lies 0.9 Å off the site.", "At a charge of 0 the defect can capture an electron from the conduction-band bottom, which frees 1.47 eV. The atoms then move, by 10.3 amu^½ Å in mass-weighted distance, and give 0.79 eV to phonons, so the emission peaks at 0.68 eV. Of that relaxation, 0.10 eV is the correction for the cell's size, mostly for the ions' polarisation beyond it. The motion and its forces are only those within the cell. By the forces that set off that motion, the phonons' mean energy is 32 meV, and so the Huang–Rhys factor is 25. That makes the band 0.37 eV wide at half its height in the cold, and 0.50 eV at 300 K. The two states' parabolas cross 0.15 eV up, which is the classical barrier to capture without light. Any error in HSE06's gap passes into these energies. Stiff modes rule the phonons' mean energy, and far softer ones the atoms' motion, so that Huang–Rhys factor can't be trusted. In our tests in GaN, this method's emission peaks were 0.15 to 0.9 eV too low.", "The charge 0 is stable by only 0.06 eV, which is within this method's error, so it may not be stable at all. Only the nearest neighbours are listed, so longer bonds may be left out. HSE06 often makes so wide a gap too narrow, by a few tenths of an eV or, in the widest, by over 2 eV, so levels may lie further from one edge or both than is given, and one just inside the true gap may be missed. The edges' error also passes into the formation energies of charged states, and of those with a shallow or localised carrier."]}, "run_times": {"this_property": ["Our DFT code, r²SCAN single point (8 atoms, 4×4×4 k-mesh): 5 s on 4 vCPUs (AMD EPYC).", "Our DFT code, HSE06 single point with band energies (8 atoms, 4×4×4 k-mesh, bands at 2 k-points): 28 s on 16 vCPUs (AMD EPYC).", "Our DFT code, r²SCAN single point with band energies (8 atoms, 5×5×5 k-mesh, bands at 4 k-points): 7 s on 4 vCPUs (AMD EPYC).", "Our DFT code, r²SCAN DFPT Γ-point phonons, permittivity and Born charges with their ground state (8 atoms, 5×5×5 k-mesh, further k-points of its own for the field's response): 27 s on 16 vCPUs (AMD EPYC).", "pydefect, finite-size charge corrections, 13 runs: 2 to 3 s each on 4 vCPUs (AMD EPYC), summing to 28 s.", "Its runs, timed or not, include those on the perfect crystal, and any on an element, but not those behind its hull of competing phases."]}}